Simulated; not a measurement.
{"formula": "NdSb2", "space_group": "Cmce", "property": "electric field gradients and quadrupole couplings", "method": {"name": "r²SCAN+rVV10", "program": "our DFT code", "known_error": "In our tests on 74 crystals, 83 quadrupole couplings of various elements lay typically 10% from the measured ones, and within 25% four times in five, though small ones can be far off."}, "notes": ["The gradients are for atoms at rest. Vzz is the tensor's principal value of largest size. A coupling is the size of eQVzz/h, for the isotope's tabulated quadrupole moment Q (Stone, IAEA, INDC(NDS)-0833, 2021). A site's number counts its element's sites in the structure's order.", "Spin–orbit coupling is left out, which can move the gradients at and beside Sb. In our tests it moved some heavy elements' by next to nothing, and Bi's in Bi₂Se₃ by over half.", "In our tests on five metals of lanthanides with 4f in the core, each relaxed in both codes, our DFT code's and VASP's gradients at atoms other than the lanthanide and Pt differed by up to a quarter, and small ones and their asymmetries by more.", "Any hyperfine field from the 4f moments of Nd is left out.", "The remaining notes are on the crystal's structure and ground state.", "Nd is calculated as trivalent, with its 4f electrons held in the core, so their moment and levels are left out. Its PAW file is pslibrary's, regenerated with an added f projector that was set by agreement with VASP.", "The ground state's values with spin–orbit coupling are our DFT code's without it, plus the changes that VASP finds in r²SCAN, since our DFT code can't add it with our PAW files that hold 4f electrons in the core."], "values": {"sites": {"Nd": {"Vzz_1e21_V_per_m2": null}, "Sb1": {"Vzz_1e21_V_per_m2": -38.9, "asymmetry": 0.03, "Vzz_axis": "along c", "isotope": "121Sb", "quadrupole_coupling_size_MHz": 511, "highest_NQR_line_MHz": 153}, "Sb2": {"Vzz_1e21_V_per_m2": 35.7, "asymmetry": 0.01, "Vzz_axis": "towards a neighbouring Sb", "isotope": "121Sb", "quadrupole_coupling_size_MHz": 469, "highest_NQR_line_MHz": 141}}}, "structure": {"cell": {"a": 6.242, "b": 6.102, "c": 18.434}, "sites": [["Nd", "8f", 0, 0.1391, 0.1108], ["Sb", "8e", 0.25, 0.3736, 0.25], ["Sb", "8f", 0, 0.1344, 0.4379]], "relaxed_in": "r²SCAN+rVV10", "starting_structure": "a calculated one from the Materials Project"}, "ground_state": {"method": "r²SCAN+rVV10", "program": "our DFT code", "energy_above_hull_meV_per_atom": 2, "magnetic_order_without_4f_moments": "none"}, "notes_on_the_results": {"notes": ["In 10²¹ V/m², Vzz comes out as +4.08 (asymmetry 0.45) at Nd. That isn't given as a value, since the 4f electrons are frozen as a round shell, which leaves out their own gradient.", "By Löwdin's projections, Sb1's p orbital along the axis of Vzz holds 1.39 electrons, and the two across it 0.99 each on average; Sb2's p orbital along the axis of Vzz holds 0.96 electrons, and the two across it 1.34 each on average. These counts move charge from anions to cations, so they compare only between sites with like neighbours, and to about 0.03 electron. In our tests such counts followed large changes of a gradient, but not always those of about 10%.", "The remaining notes are on the crystal's structure and ground state.", "An estimate puts this formula's other structure higher. It rests on a stored DFT result in VASP's r²SCAN+rVV10, shifted by a fit to the scale of our DFT code's r²SCAN+rVV10. Only the shift depends on a structure that a learned potential relaxed."]}, "run_times": {"this_property": ["Our DFT code, r²SCAN+rVV10 single point with electric field gradients, 2 runs (12 atoms): 12 s (256 k-points) and 32 s (576 k-points) on 16 vCPUs (AMD EPYC).", "Our DFT code, r²SCAN+rVV10 single point (12 atoms, 256 k-points): 17 s on 16 vCPUs (AMD EPYC).", "Together these used 16 vCPU-minutes."]}}